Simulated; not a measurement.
{"formula": "ScZn2Si2", "space_group": "C2/m", "property": "optical response and colour of a metal", "method": {"name": "r²SCAN", "program": "dft", "known_error": "In our tests on 21 metals, its reflectance near 633 nm missed the measured one by 4 percentage points in the median, but by 19 to 28 in copper, TiN and AuAl₂, and in an earlier test by 38 in VN."}, "notes": ["The spectrum is that of independent particles, without local fields or spin–orbit coupling. The free electrons' damping isn't calculated, but taken as 0.1 eV. The transitions between bands are smeared by 0.1 eV, and their lifetimes, which would smooth peaks and dips, are left out.", "A reflectance is a flat surface's at normal incidence, and the colour is that of its mirror reflection in daylight. They and ε are means over polarisations. The film is free-standing and has that mean ε, and the sunlight is AM1.5G. The sphere is far smaller than the wavelength, and a value for a range is a mean over photon energy. The dip is the lowest clear local minimum from 390 to 750 nm, and its place is only rough.", "The lowest plasmon is taken as the first energy at which ε₁ rises through zero with an ε₂ under 2, or under 5 if that zero is sharp. The strongest peak of energy loss can lie far higher. Over 8 eV ε₁ often grazes zero, so the plasmon can be many eV wide, and another zero could have counted. Its energy hasn't been tested against measurement."], "values": {"unscreened_plasma_energy_of_free_electrons_eV": 5.07, "least_unscreened_plasma_energy_over_polarisations_eV": 3.31, "polarisation_of_plasmon_and_onset": "in the direction in which the crystal conducts best", "lowest_plasmon_eV": 15.05, "interband_onset_eV": null, "reflectance_percent": {"450 nm": 50, "550 nm": 52, "633 nm": 53, "650 nm": 54}, "permittivity_at_633_nm": {"ε1": 2.7, "ε2": 19}, "dip_in_reflectance": {"wavelength_nm": 460, "reflectance_percent": 50}, "interband_ε2": {"0.5 eV": 20, "0.75 eV": 28, "1 eV": 29, "1.25 eV": 27, "1.5 eV": 22, "2 eV": 18, "3 eV": 19, "5 eV": 10}, "colour_CIELAB": {"L*": 77, "a*": 0, "b*": 2, "C*": 2}, "sunlight_absorbed_by_an_opaque_piece_percent": 43, "daylight_through_a_10_nm_film_percent": 23, "width_of_hyperbolic_range_eV": 0.0, "absorption_of_a_small_sphere_in_water_um2_per_um3": {"400 to 700 nm": 12, "700 to 1350 nm": 4.4}, "mean_interband_ε2_from_800_to_2500_nm": 26}, "structure": {"cell": {"a": 6.158, "b": 5.162, "c": 5.574, "beta": 108.33}, "sites": [["Sc", "2a", 0, 0, 0], ["Zn", "4h", 0, 0.2439, 0.5], ["Si", "4i", 0.3601, 0, 0.7916]], "relaxed_in": "r²SCAN", "starting_structure": "a calculated one from the Alexandria database"}, "ground_state": {"method": "r²SCAN", "program": "dft", "energy_above_hull_meV_per_atom": 102, "magnetic_order": "none"}, "notes_on_the_results": {"notes": ["The free electrons' plasma energy is 5.07 eV (7.2 at 46° from a, 3.7 along b and 3.3 at 27° from c). The plasmon is given for light polarised in the direction in which the crystal conducts best. With the transitions between bands, the lowest plasmon lies at 15.05 eV, where that polarisation's ε₁ rises through zero and ε₂, with the free electrons' part, is 0.36.", "Up to 8 eV, the mean ε₂ of the transitions between bands has a local peak of 29 at 1.0 eV. For light polarised in the direction in which the crystal conducts best, the ε₂ of the transitions between bands is already over 1 at 0.3 eV, the lowest energy that is looked at, so no onset is given. A clear window, in which it stays under 1 just above the plasmon, is looked for only where the plasmon lies under 5 eV.", "At 633 nm, by axis, ε is −8.1 + 17i at 46° from a, 6.4 + 20i at 27° from c and 9.8 + 20i along b. Depending on the polarisation, the reflectance runs from 49 to 62%, a contrast of 13 points.", "The absorption of a small sphere of it in water has no strong, clear peak between 0.5 and 5 eV, but rises to 47 μm² per μm³ by 5 eV. The sphere's plasmon needs ε₁ near −3.5 and a small ε₂.", "From 0.55 eV to 3.78 eV, ε₁ is negative for one polarisation and positive for another. But to count as hyperbolic it has to be larger in size than ε₂ in both, and no such range is 0.05 eV wide. Within that stretch it comes nearest at 0.96 eV, where ε is −37 + 41i at 40° from a and 13 + 22i along b."]}, "run_times": {"this_property": ["r²SCAN single point with independent-particle optics (5 atoms, 784 k-points, 392-point k-mesh for the optics, 53 bands, k·p interpolation between the k-points): 45 s on 4 vCPUs (AMD EPYC)."]}}